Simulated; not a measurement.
{"formula": "Cu2ScO4", "space_group": "I4_1/a", "property": "magnetic ground state among collinear orders", "method": {"name": "r²SCAN", "program": "dft", "known_error": "On insulators without a U in our tests, it told rightly whether a magnet has a net moment or is an antiferromagnet in 124 of 135, missed measured ordered moments by 0.4 μB on average, and gave an order to 9 of 22 that really have none."}, "notes": ["The moments are spins alone, and a site's is that within a sphere whose radius is about 0.4 of its atom's shortest bond."], "caution": "Some of these results are doubtful; see the notes after them.", "structure": {"origin_choice": 2, "cell": {"a": 5.435, "c": 9.365}, "sites": [["Cu", "8c", 0, 0, 0], ["Sc", "4b", 0, 0.25, 0.625], ["O", "16f", 0.1548, 0.0547, 0.8219]], "relaxed_in": "r²SCAN", "starting_structure": "a calculated one from the Alexandria database"}, "values": {"magnetic_order": "antiferromagnetic", "kind_of_order_is_decided_in_this_method": true, "net_moment_μB_per_formula_unit": 0.0, "site_moments_μB": {"Cu": [0.57, -0.57, 0.04, -0.04], "O": [0.07, -0.07]}, "list_of_orders": [{"order": "parallel spins", "energy_meV_per_magnetic_atom": 0}, {"order": "spins opposed in half of the Cu–Cu pairs at 2.72 Å, 1/4 at 3.03 Å and half at 5.41 Å", "energy_meV_per_magnetic_atom": 24}, {"order": "spins opposed in 1/4 of the Cu–Cu pairs at 2.72 Å, 1/4 at 3.03 Å and half at 5.41 Å", "energy_meV_per_magnetic_atom": 29}, {"order": "spins opposed in all of the Cu–Cu pairs at 2.72 Å, half at 3.03 Å and all at 5.41 Å", "energy_meV_per_magnetic_atom": 39}]}, "ground_state": {"method": "r²SCAN", "program": "dft", "energy_above_hull_meV_per_atom": 5}, "notes_on_the_results": {"notes": ["By their coarse meshes of k-points, the list's energies can be several meV off.", "Spins are opposed in half of the Cu–Cu pairs at 2.72 Å. The spins form (101) layers 2.4 Å apart, two up and two down.", "This is the lowest state found from eight collinear starts. The list's distances and energies, per magnetic atom, are from rougher runs with fewer k-points, on the structure relaxed from parallel spins. The order that ends lowest has half at 2.72 Å and half at 5.41 Å opposed. With the two compared states relaxed and with the full k-points, this state lies 31 meV per magnetic atom below parallel spins. The list leaves out further states, from +39 up. The atoms that count as magnetic here are half of the Cu.", "In its magnetic order, a distortion strains the crystal by up to 2.2% and shifts atoms by up to 0.04 Å, which is averaged out in the structure that is given. Before that averaging, half of Cu has 4 O (2 at 1.90 and 2 at 1.93 Å) and half has 4 O (2 at 1.82 and 2 at 1.85 Å).", "Without a U, the gap in r²SCAN of a compound with moments on an open d shell can be several times too narrow."]}}